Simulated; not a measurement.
{"property": "adsorption energy", "adsorbate": "ZnEt2", "adsorbate_name": "diethylzinc", "adsorbate_formula": "C4H10Zn", "surface": "Mo(110), with half a layer of O in threefold hollows (2×1)", "series": ["Adsorption of ZnEt2 on metals with adsorbed O, changing the metal, with its usual cover of O", "Adsorption of ZnEt2 on the metals, nitrides and oxides that meet in selective deposition, changing the surface"], "definition": "The energy of the slab with one adsorbate, less those of the relaxed clean slab and the free adsorbate, so that a negative one means binding. It has no zero-point, thermal or spin–orbit term.", "method": "Plane-wave PAW DFT, with a dipole correction and Gaussian smearing of 0.2 eV, extrapolated to none. r²SCAN+rVV10 relaxed the slabs at a cutoff of 570 eV with a Γ-centred 3×3 mesh. rev-vdW-DF2 and vdW-DF2 each relaxed the lowest structure and its references again, with no search of its own (so a looser form may be lower in it) and with the slab scaled to its own lattice, at 510 eV (570 for vdW-DF2). The free adsorbate is in a box, at Γ with 0.01 eV of smearing, relaxed from a conformer that the learned potential OrbMol chose. The DFT code's cutoffs are the middle of a smooth edge, and its single points have its search for lower electronic states. The slab's runs have no spin.", "slab": "The slab was cut from the bulk crystal, with 4 atomic layers. The lowest 2 are held at the bulk's places. Its cell has 64 Mo and 8 O, and one adsorbate on one side, which is 0.89 per nm².", "search": "The learned potential PET-MAD with D3 and another learned potential proposed poses from 240 starts and 48 further moves. DFT took a few steps in 13 trials, and went on to relax 8. The search was for the whole molecule, and didn't look for its reactions, whose products may lie much lower. Starts were put in contact, so a barrier may lie between the gas and a structure here.", "known_errors": "This sort of face wasn't checked against measurements. On others r²SCAN+rVV10 mostly bound small adsorbates too strongly, with mean errors of 23% for atoms, radicals and CO on bare metals, 31% for other molecules there and 41% on bare conducting compounds. Against the RPA on its own structures, on Cu, Ru, Mo and TiN, r²SCAN+rVV10 bound molecules more strongly by 0.42 eV on average (44%, in 38 cases), and atoms and radicals by 0.45 eV (12%, in 17). rev-vdW-DF2 did so by 21% and 13%. In 70 random cases, two searches that were at least as thorough as this one differed by over 0.05 eV in five (by up to 1.2 eV, or about 50%), and in a sixth only one of them found a minimum with the molecule whole. So a lower structure is missed in a few per cent or more. In 25 cases, 1.3 to 2 times the area moved the energy by 0.02 eV on average (1%), and 0.19 at most. On ten metallic faces two more held layers moved CO's and O's energies by 0.06 eV on average (2%), and by 0.13 at most.", "notes": ["The pattern of O is borrowed from W(110)."], "adsorption_energy_eV": {"r²SCAN+rVV10": -1.31, "rev-vdW-DF2": -1.01, "vdW-DF2": -0.56}, "agreement": "The 3 functionals agree on the sign. They span 0.75 eV, or 57% of r²SCAN+rVV10's value.", "lower_product_from_another_start": {"about": "So in r²SCAN+rVV10 the whole adsorbate is at best metastable. The barrier to this wasn't calculated and may be high, and other products may lie lower.", "binding": "It is split into C2H5Zn (bonded to the surface's Mo) and C2H5 (bonded to the surface's Mo). Within the adsorbate 1 Zn–C bond opened.", "energy_from_the_same_zero_eV": {"r²SCAN+rVV10": -1.91, "rev-vdW-DF2": -1.66, "vdW-DF2": -1.03}}, "log10_of_the_desorption_rate_per_s": {"about": "Only an estimate, which takes the binding energy for the barrier. Its prefactor of 1e16 per second is assumed, and could be off by two or three powers of ten. Each 0.1 eV of error in the energy is about another, and r²SCAN+rVV10 mostly binds too strongly, so the true rate is probably higher, and may lie outside the range. A reaction may come first.", "150 °C": {"r²SCAN+rVV10": 0, "range_over_the_functionals": [0, 9]}, "300 °C": {"r²SCAN+rVV10": 4, "range_over_the_functionals": [4, 11]}}, "in_r²SCAN+rVV10": {"geometry": {"about": "A bond here is a distance within 0.4 Å of the sum of two covalent radii, or 0.3 Å with H.", "binding": "Its Zn is bonded to 3 Mo of the surface; 1 of its C is bonded to 1 Mo of the surface.", "bonds_to_the_surface": {"adsorbate Zn (which had bonds to 2 C) to surface Mo (which had 1 O among its neighbours)": {"ang": [2.71, 2.83], "bond_index_ICOBI": [0.12, 0.1]}, "adsorbate Zn (which had bonds to 2 C) to surface Mo (which had 2 O among its neighbours)": {"ang": [2.91], "bond_index_ICOBI": [0.06]}, "adsorbate C (which had bonds to 1 C, 2 H and 1 Zn) to surface Mo (which had 1 O among its neighbours)": {"ang": [2.56], "bond_index_ICOBI": [0.28]}}, "height_of_its_lowest_Zn_over_the_outermost_O_ang": 1.08, "its_most_changed_bonds_free_and_adsorbed_ang": {"Zn–C": [[1.93, 2.057], [1.93, 1.973]], "C–H": [[1.096, 1.117], [1.092, 1.103], [1.092, 1.089], [1.096, 1.094]], "C–C": [[1.534, 1.519], [1.534, 1.524]]}, "angles_free_and_adsorbed_deg": {"at its bonded Zn": [[179.8], [126.7]]}, "largest_move_in_the_slab_but_for_H_ang": {"Mo": 0.22}, "shortest_distance_to_its_periodic_images_ang": 4.62}, "parts_of_the_energy_eV": {"straining_the_slab": 0.33, "straining_the_adsorbate": 0.81, "between_its_periodic_images_without_the_slab": 0.0, "joining_the_two_in_those_shapes": -2.45}, "rVV10's_term_within_the_whole_eV": -0.65, "bader_charges_e": {"net_on_the_adsorbate's_atoms": -0.01, "at_its_closest_bonds_before_and_after": {"adsorbate Zn (which had bonds to 2 C)": [0.78, 0.6], "surface Mo (which had 2 O among its neighbours)": [0.62, 0.61], "adsorbate C (which had bonds to 1 C, 2 H and 1 Zn)": [-0.31, -0.37], "surface Mo (which had 1 O among its neighbours)": [0.37, 0.31]}}, "dipole_of_the_free_adsorbate_debye": 0.04, "work_function_clean_and_covered_eV": [5.17, 4.62], "d_band_centre_of_the_clean_site_from_the_fermi_level_eV": {"Mo": -0.37}, "other_relaxed_structures": [{"binding": "Its Zn is bonded to 3 Mo of the surface; 1 of its C is bonded to 1 Mo of the surface.", "closest_bonds": ["adsorbate Zn (which had bonds to 2 C) to surface Mo (which had 1 O among its neighbours), 2.70 Å", "adsorbate Zn (which had bonds to 2 C) to surface Mo (which had 1 O among its neighbours), 2.82 Å"], "energy_from_the_same_zero_eV": -1.27}, {"binding": "Its H is near enough to the surface's Mo for a long or partial bond.", "closest_bonds": ["adsorbate H (which had bonds to 1 C) to surface Mo (which had 1 O among its neighbours), 2.18 Å"], "energy_from_the_same_zero_eV": -1.05}], "structure": {"about": "In Å, from the slab's nearest atom, with z along the outward normal.", "cell_ang": [[10.891, 0.0, 0.0], [-3.63, 10.268, 0.0], [0.0, 0.0, 32.0]], "adsorbate": ["Zn -1.45 1.32 2.05", "C 0.43 -0.12 3.62", "C -0.50 -0.46 2.47", "H 0.84 -1.03 4.06", "H 1.27 0.50 3.29", "H -0.10 0.42 4.42", "H -1.39 -1.02 2.79", "H 0.02 -1.20 1.81", "C -1.97 4.06 3.20", "C -2.23 2.57 3.36", "H -2.45 4.45 2.29", "H -2.39 4.64 4.03", "H -0.91 4.29 3.12", "H -1.83 2.22 4.32", "H -3.31 2.36 3.35"], "nearest_atoms_of_the_slab": ["Mo 0.00 0.00 0.00", "O 1.59 0.90 1.02", "O 2.36 -1.75 0.97", "O -3.09 -1.76 0.97", "Mo 0.95 -2.58 -0.24", "Mo -1.77 5.12 -0.18", "Mo -0.85 2.59 -0.26", "O 0.58 3.40 0.97", "O -0.35 5.98 0.97", "O -4.00 0.80 0.97", "Mo -2.60 -0.14 -0.18", "O -4.88 3.39 0.97", "Mo -1.66 -2.69 -0.16", "Mo -4.37 5.01 -0.15", "Mo -3.45 2.45 -0.14", "Mo 2.88 -0.10 -0.16", "O -2.17 -4.32 0.96", "Mo 1.07 5.02 -0.16"]}}, "as_the_other_functionals_relaxed_it": {"rev-vdW-DF2": {"lattice_longer_by_percent": 0.1, "bond_from_its_Zn_to_Mo_ang": 2.73}, "vdW-DF2": {"lattice_longer_by_percent": 2.7, "binding": "No atom of it is within bonding distance of the surface, and it has no ordinary hydrogen bond.", "distance_from_its_H_to_Mo_ang": 2.62}}, "orbital_levels_from_the_vacuum_eV": {"about": "An empty level within 1.2 eV of the vacuum is left out.", "r²SCAN+rVV10": {"free_adsorbate": {"highest_filled": -5.64}}}, "runs_below": "They are those on the slab with its adsorbate, and any that ran out of memory. The references' had like inputs, and are left out with their warnings. The first steps were stopped after six on purpose, which the DFT code can call a failure.", "run_times": ["run in the DFT code that needed more memory, 17 runs: 34 to 580 s each on 8 vCPUs (AMD EPYC).", "relaxations with a learned potential, and not DFT (87 atoms): 36 s on one shared H100.", "search for poses with the learned potential PET-MAD-S 1.6.0 and D3 (87 atoms): 1,032 s on 16 vCPUs (AMD EPYC).", "r²SCAN+rVV10 first steps from several poses in the DFT code, 4 runs (87 atoms): 938 to 2,007 s each on 16 vCPUs (AMD EPYC).", "r²SCAN+rVV10 relaxation, 8 runs (87 atoms): 336 to 1,569 s each on 16 vCPUs (AMD EPYC).", "r²SCAN+rVV10 single point, 5 runs (87 atoms): 270 to 402 s each on 16 vCPUs (AMD EPYC).", "rev-vdW-DF2 relaxation, 2 runs (87 atoms): 950 to 1,177 s each on 8 vCPUs (AMD EPYC).", "rev-vdW-DF2 single point, 2 runs (87 atoms): 94 to 123 s each on 16 vCPUs (AMD EPYC, Intel Xeon).", "vdW-DF2 relaxation, 2 runs (87 atoms): 775 to 1,036 s each on 16 vCPUs (AMD EPYC).", "vdW-DF2 single point, 2 runs (87 atoms): 122 to 205 s each on 16 vCPUs (AMD EPYC, Intel Xeon)."]}